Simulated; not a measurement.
{"formula": "RbRu(HF2)F4", "space_group": "P1", "property": "effective masses", "method": {"name": "r²SCAN without spin–orbit coupling or phonons, as the bare bands' conductivity masses, averaged over each edge's carriers at 300 K", "program": "The DFT code and BoltzTraP2 26.3.1"}, "notes": ["A carrier's mass is the harmonic mean over directions.", "The distance to the next band is the least at one k-point, among the states within 0.1 eV of the edge.", "The moments are held in their order, which a real crystal may have lost at 300 K. Another order, even of nearly the same energy, can halve or double a heavy mass.", "Values are capped at 50 mₑ. A heavier mass is only rough, and the interpolation's noise can make it far too light.", "The remaining notes are on the crystal's structure and ground state.", "r²SCAN can choose the wrong magnetic order, or give one to a crystal that really has none."], "caution": "Some of these results are doubtful; see the notes after them.", "values": {"electron_mass_mₑ": "over 50", "electron_masses_by_direction_mₑ": {"along a": "over 50", "at 11° from the normal to the ac plane": "over 50", "at 4° from the normal to the ab plane": "over 50"}, "electron_density_of_states_mass_mₑ": 34, "effective_density_of_conduction_states_at_300_K_per_cm3": 4.9e+21, "distance_to_the_next_conduction_band_of_its_spin_eV": 0.34, "hole_mass_mₑ": 46, "hole_masses_by_direction_mₑ": {"along c": 16, "at 10° from [110]": "over 50", "at 10° from [1−10]": "over 50"}, "hole_density_of_states_mass_mₑ": 22, "effective_density_of_valence_states_at_300_K_per_cm3": 2.6e+21, "distance_to_the_next_valence_band_of_its_spin_eV": 0.67}, "structure": {"cell": {"a": 5.035, "b": 5.38, "c": 5.79, "alpha": 81.3, "beta": 83.8, "gamma": 62.48}, "sites": [["Rb", "1a", 0, 0, 0], ["Ru", "1a", 0.5387, 0.6166, 0.5256], ["H", "1a", 0.5315, 0.1225, 0.5228], ["F", "1a", 0.128, 0.8341, 0.4826], ["F", "1a", 0.4492, 0.4702, 0.835], ["F", "1a", 0.5382, 0.2961, 0.3917], ["F", "1a", 0.5344, 0.9389, 0.6587], ["F", "1a", 0.6173, 0.7673, 0.2147], ["F", "1a", 0.9445, 0.3999, 0.5761]], "relaxed_in": "r²SCAN", "starting_structure": "a calculated one from the Alexandria database"}, "ground_state": {"method": "r²SCAN", "program": "dft", "energy_above_hull_meV_per_atom": 32, "magnetic_order": "antiferromagnetic", "kind_of_order_is_decided_in_this_method": false}, "notes_on_the_results": {"notes": ["Electrons: 240 mₑ along a, 4900 at 11° from the normal to the ac plane and 13000 at 4° from the normal to the ab plane, with a harmonic mean of 680. Their density-of-states mass, with all bands and valleys, is 33.7 mₑ. At the edge's own wavevector, the next band of its spin lies 0.34 eV higher. Among the states within 0.1 eV of the edge, that vertical distance is no smaller.", "Holes: 15.8 mₑ along c, 710 at 10° from [110] and 1900 at 10° from [1−10], with a harmonic mean of 46.0. Their density-of-states mass, with all bands and valleys, is 22.0 mₑ. At the edge's own wavevector, the next band of its spin lies 0.67 eV lower. Among the states within 0.1 eV of the edge, that vertical distance is no smaller.", "The gap of these bands, 0.87 eV, is well under HSE06's, 2.72, so their edges may be other states than the real ones, or have other shapes.", "The magnetic cell is twice as large as the crystal's primitive cell. That folds the bands, so the next band can be the same one, brought from another wavevector.", "The remaining notes are on the crystal's structure and ground state.", "The magnetic order is undecided, since the lowest states are too close to rank with confidence.", "The gap depends on the order: in r²SCAN and on the same k-points, another state, with a net moment of 2.0 μB per formula unit, has a gap that is 0.12 eV narrower.", "Without a U, the gap in r²SCAN of a compound with moments on an open d shell can be several times too narrow.", "The ground state leaves out spin–orbit coupling, which is strong on Ru, and can change or remove the moments, and with them the order and any gap."], "on_the_method": {"known_error": "We have no test on magnets or on bands as narrow as its electrons' and holes', whose masses depend strongly on the functional, and whose real carriers often hop as small polarons."}}, "run_times": {"this_property": ["r²SCAN single point with band energies, 4 runs (18 atoms, 144 k-points, spin-polarised): from 38 s (bands at 36 k-points) to 2.5 min (bands at 320 k-points) on 16 vCPUs (Intel Xeon), summing to 6.5 min.", "BoltzTraP2, band interpolation and Boltzmann transport (18 atoms, 6 bands, 99 irreducible k-points): 3 s on 4 vCPUs (AMD EPYC).", "Together these used 1.7 vCPU-hours."]}}